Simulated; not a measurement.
{"formula": "CaRh2In2", "space_group": "P4/mbm", "property": "surface energy and work function", "of": {"face": "(1 0 0)", "termination": "half a plane of Ca, with RhIn at 1.14 Å beneath it as cut"}, "method": {"name": "r²SCAN on a slab", "program": "dft", "known_error": "In our r²SCAN tests, work functions were 0.2 eV too low on average and up to 0.7 (37 faces of 16 crystals), and five elements' mean surface energies within 21% of measurement; compounds' are untested."}, "notes": ["The surface stress is rough: in our test on one face of a metal, it went from 0.8 to 1.9 N/m with the mesh and the thickness.", "The cut leaves half of one plane on each side, and a face that ends in a whole plane can have very different values.", "The slab is bare and stoichiometric. A learned potential (PET-OMat) chose its cut and starting positions, from which r²SCAN relaxed it. A reconstruction may have been missed, and no other thickness was tried."], "structure": {"cell": {"a": 7.759, "c": 3.157}, "sites": [["Ca", "2a", 0, 0, 0], ["Rh", "4g", 0.149, 0.649, 0], ["In", "4h", 0.3538, 0.8538, 0.5]], "relaxed_in": "r²SCAN", "starting_structure": "a calculated one from the Alexandria database", "slab": {"atoms": 40, "thickness_A": 15.5, "surface_cell": {"a": 6.31, "b": 7.76, "gamma": 90.0}}}, "values": {"surface_energy_J_per_m2": 1.11, "work_function_eV": 2.68, "tensile_surface_stress_averaged_over_directions_N_per_m": 1.3, "outer_atoms_move_out_from_slab_middle_A": {"Ca": -0.18}}, "ground_state": {"method": "r²SCAN", "program": "dft", "energy_above_hull_meV_per_atom": 12, "magnetic_order": "none"}, "notes_on_the_results": {"notes": ["The cut breaks 16.3 Ca–In (3.36 Å), 16.3 Rh–In (2.78 Å), 8.2 Ca–Rh (2.96 Å), 4.1 Ca–Ca (3.16 Å) and 4.1 In–In (3.21 Å) bonds per nm², for the two new faces together."]}, "run_times": {"this_property": ["The learned potential PET-OMat, first guess at the structure, which DFT may not use (10 atoms): 10 s on 4 vCPUs (AMD EPYC).", "The learned potential PET-OMat, screening and relaxations of candidate slabs, 3 runs (at most 112 atoms): from 61 s (1 face) to 5.0 min (10 faces) on 16 vCPUs (AMD EPYC), summing to 7.3 min.", "r²SCAN relaxation in a fixed cell, 3 runs (cell with vacuum): from 84 s (40 atoms, 30 k-points, 5 steps) to 3.9 min (60 atoms, 24 k-points, 4 steps) on 16 vCPUs (Intel Xeon), summing to 7.4 min.", "r²SCAN single point, 6 runs: from 33 s (10 atoms, 1,134 k-points) to 5.0 min (60 atoms, 45 k-points, cell with vacuum) on 16 vCPUs (Intel Xeon), summing to 10 min.", "Together these used 6.7 vCPU-hours.", "These runs were for 3 cuts of its faces together."]}}